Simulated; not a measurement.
{"formula": "Rh3B", "space_group": "Cmcm", "property": "electric field gradients and quadrupole couplings", "method": {"name": "r²SCAN", "program": "dft", "known_error": "In our tests on 74 crystals, none a known magnet or with a U, 83 quadrupole couplings lay typically 10% from the measured ones, but small ones can be far off, and in four salts with nearly degenerate d orbitals Fe's Mössbauer splittings were mostly 1.6 to 3 times too large."}, "notes": ["The gradients are for atoms at rest. Vzz is the tensor's principal value of largest size. A coupling is the size of eQVzz/h, for the isotope's tabulated quadrupole moment Q (Stone, IAEA, INDC(NDS)-0833, 2021). A site's number counts its element's sites in the structure's order.", "The gradients are those of the magnetic state, whose order, uneven filling of the orbitals or slight distortion can give a site a gradient or an asymmetry that the structure's symmetry forbids. Where it makes a site's atoms differ, the largest is given. An NQR line leaves out the hyperfine field of that order, which would split it."], "caution": "Some of these results are doubtful; see the notes after them.", "values": {"sites": {"Rh1": {"Vzz_1e21_V_per_m2": 1.55, "asymmetry": 0.34}, "Rh2": {"Vzz_1e21_V_per_m2": 1.3, "asymmetry": 0.15}, "B": {"Vzz_1e21_V_per_m2": -0.33, "asymmetry": 0.54, "Vzz_axis": "along a", "isotope": "11B", "quadrupole_coupling_size_MHz": 0.329, "highest_NQR_line_MHz": 0.172}}}, "structure": {"cell": {"a": 2.787, "b": 8.974, "c": 7.667}, "sites": [["Rh", "4c", 0, 0.0896, 0.25], ["Rh", "8f", 0, 0.3662, 0.072], ["B", "4c", 0, 0.7711, 0.25]], "relaxed_in": "r²SCAN", "starting_structure": "a calculated one, made by putting other elements into a structure from the Materials Project or the Crystallography Open Database and relaxing it with the learned potential PET-OMat"}, "ground_state": {"method": "r²SCAN", "program": "dft", "energy_above_hull_meV_per_atom": 21, "magnetic_order": "ferromagnetic"}, "notes_on_the_results": {"notes": ["By Löwdin's projections, B's p orbital along the axis of Vzz holds 0.82 electrons, and the two across it 0.84 each on average. These counts move charge from anions to cations, so they compare only between sites with like neighbours, and to about 0.03 electron. In our tests an imbalance of under 0.2 electron followed the gradient poorly.", "At Rh1 and Rh2, a coarser mesh of k-points may change the gradient by up to a quarter, or by 0.04 × 10²¹ V/m² where it is small.", "The remaining notes are on the crystal's structure and ground state.", "DFT often gives a metal weak moments that the real one lacks, so this one's may not be real.", "The ground state leaves out spin–orbit coupling, which is strong on Rh, and can change or remove the moments, and with them the order and any gap."]}, "run_times": {"this_property": ["r²SCAN single point with electric field gradients, 2 runs (8 atoms, spin-polarised): 45 s (1,920 k-points) and 88 s (4,200 k-points) on 16 vCPUs (AMD EPYC).", "r²SCAN single point (8 atoms, 960 k-points, spin-polarised): 22 s on 16 vCPUs (AMD EPYC).", "Together these used 41 vCPU-minutes."]}}